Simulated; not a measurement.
{"formula": "Pb2MgSnS5", "space_group": "Cmc2_1", "property": "Mössbauer parameters", "of": {"nucleus": "119Sn"}, "method": {"name": "r²SCAN+rVV10", "program": "dft", "known_error": "In our tests its isomer shifts missed 27 measured ones by 0.12 mm/s on average, and its splittings were typically a quarter off, and too large for tin(II)."}, "notes": ["The parameters are for atoms at rest. Velocities are for the γ ray of 23.87 keV. The splitting has the sign of eQVzz, for the excited level's tabulated quadrupole moment Q of −132 mb (Stone, IAEA, INDC(NDS)-0833, 2021).", "The isomer shift is against CaSnO₃ or SnO₂, from the density at the nucleus by a straight line that is fitted to the measured shifts of 27 sites. How well it ranks similar crystals hasn't been tested.", "Spin–orbit coupling is left out, which can move the gradients at and beside Pb and Sn. In our tests it moved some heavy elements' by next to nothing, and Bi's in Bi₂Se₃ by over half."], "caution": "The crystal's structure or ground state is in some doubt; see the notes after the results.", "values": {"sites": {"Sn": {"isomer_shift_mm_per_s": 1.37, "quadrupole_splitting_mm_per_s": 0.85, "Vzz_1e21_V_per_m2": -10.1, "asymmetry": 0.25, "Vzz_axis": "at 15° to its shortest bond (to S)"}}}, "structure": {"cell": {"a": 3.858, "b": 17.72, "c": 12.533}, "sites": [["Pb", "4a", 0, 0.1409, 0], ["Pb", "4a", 0, 0.1393, 0.348], ["Mg", "4a", 0, 0.2064, 0.7091], ["Sn", "4a", 0, 0.449, 0.1092], ["S", "4a", 0, 0.0391, 0.7289], ["S", "4a", 0, 0.2948, 0.348], ["S", "4a", 0, 0.317, 0.0674], ["S", "4a", 0, 0.3473, 0.692], ["S", "4a", 0, 0.4807, 0.4511]], "relaxed_in": "r²SCAN+rVV10", "starting_structure": "a calculated one from the Alexandria database"}, "ground_state": {"method": "r²SCAN+rVV10", "program": "dft", "energy_above_hull_meV_per_atom": 49, "magnetic_order": "none"}, "notes_on_the_results": {"notes": ["By Löwdin's projections, Sn's valence shell holds 1.18 s and 2.01 p electrons, of which the p orbital along the axis of Vzz holds 0.70 electrons, and the two across it 0.66 each on average. These counts move charge from anions to cations, so they compare only between sites with like neighbours, and to about 0.03 electron. In our tests an imbalance of under 0.2 electron followed the gradient poorly. In a few test crystals an s electron was worth about +3.6 mm/s of shift, and a p electron −0.4.", "The remaining notes are on the crystal's structure and ground state.", "Spin–orbit coupling narrows the gap in r²SCAN+rVV10 little, if at all. In our tests on such compounds of Pb, Bi or Po, that gap was typically 20 to 30% narrower than HSE06's, which may itself be too wide."]}, "run_times": {"this_property": ["r²SCAN+rVV10 single point with electric field gradients (18 atoms, 120 k-points): 20 s on 16 vCPUs (Intel Xeon).", "r²SCAN+rVV10 single point (18 atoms, 120 k-points): 33 s on 16 vCPUs (Intel Xeon).", "Together these used 14 vCPU-minutes."]}}